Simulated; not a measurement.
{"material": "amorphous Ti₇₃Hf₂₇ oxide", "nominal_atomic_percent": {"Hf": 9.0, "O": 66.67, "Ti": 24.33}, "how_its_cells_were_made": "The learned potential PET-MAD-S 1.6 cooled 6 melts of about 100 atoms (starting temperature 3500 to 4000 K) at 77 to 88 K/ps, with its pressure corrected to DFT's, to 45% of their starting temperature, and then to 300 K in a few ps. VASP, in r²SCAN+rVV10 without spin, then relaxed each glass's atoms and volume at 0 K. Springs kept the hot anions from pairing. So fast a quench leaves more disorder than a real glass has, and the composition may really crystallise or unmix.", "cells": 6, "density": {"method": "The volume that VASP's r²SCAN+rVV10 gave after the learned potential's quench.", "known_error": "It was 4% from the measured density (root mean square) in 45 oxide glasses and dense films.", "g_per_cm3": 5.5}, "thermal_conductivity": {"method": "Calculated by the harmonic theory of Allen and Feldman, in r²SCAN+rVV10 without spin, by our plane-wave PAW DFT code. That relaxed each cell's atoms again at its volume, to 0.003 eV/Å, and found its force constants by perturbation theory, at 500 eV and Γ. They were interpolated to 4×4×4 wavevectors, with the long-ranged forces of the Born charges. A mode's diffusivity sums its couplings to the others by the heat flux, and we gave that sum's delta function a Gaussian's standard deviation of 1.2 meV, which is four spacings of the lower half of the modes. The modes have Bose–Einstein statistics, and the structure is frozen at every temperature. Anharmonicity, the long free paths of sound waves, any electrons' heat and a film's interfaces are left out.", "known_error": "It usually reads low, and it failed its check on films. For about 55 bulk oxide glasses at room temperature, it gave a median 0.8 of the measured value, and 0.65 to 1.1 for eight in ten. About a quarter of those were measured as diffusivities, which we multiplied by our own heat capacities. For 19 oxide and nitride films the median was 0.8 too, but that range was 0.5 to 1.6, and it predicted the changes between one laboratory's films no better than assuming none. In–Zn and In–Ga–Zn oxides read 0.45 to 0.75, and no oxide of Hf or Zr could be checked. Other temperatures are nearly unchecked, and the cold values can be much lower still, as Si₃N₄'s was at 100 K.", "numerical_tests": "In tests on three to fourteen oxide cells each, other k-points, a higher cutoff or HSE06 moved the value at 300 K by under 2%. Twice the atoms moved Al₂O₃'s by 2%, and SiO₂'s by −1 ± 8%. VASP's force constants, with our own sum, agreed within 3% in two cells.", "cautions": ["Some of these results are doubtful; see the notes after them."], "at_300_k_w_per_m_k": 1.01, "its_standard_error_over_the_cells": 0.01, "by_cell_at_300_k_w_per_m_k": {"1": 1.04, "2": 0.962, "3": 1.01, "4": 0.967, "5": 1.04, "6": 1.02}, "thermal_diffusivity_at_300_k_mm2_per_s": 0.385, "by_temperature_w_per_m_k": {"100 K": 0.434, "150 K": 0.643, "200 K": 0.803, "250 K": 0.92, "300 K": 1.01, "400 K": 1.12, "500 K": 1.18, "600 K": 1.22}, "notes_on_the_results": {"cautions": ["In cell 1, some interpolated modes away from Γ are imaginary, and are left out."]}}, "minimum_thermal_conductivity": {"method": "Cahill and Pohl's formula, for comparison, with the speeds of sound from Voigt's averages of VASP's r²SCAN+rVV10 elastic constants. For those a learned potential proposed how the ions follow a strain.", "known_error": "For about 75 oxides and nitrides, the value at 300 K was a median 1.0 times the measured one, and 0.7 to 1.6 for eight in ten. Such cells' Young's moduli average about a fifth under the measured ones, so the speeds are probably a tenth low.", "longitudinal_and_transverse_speeds_km_per_s": [5.45, 2.98], "at_300_k_w_per_m_k": 1.1, "at_high_temperature_w_per_m_k": 1.2}, "thermodynamics": {"method": "Our harmonic sums over the same r²SCAN+rVV10 modes of our DFT code, at constant volume.", "known_error": "They weren't checked against measurements. They leave out anharmonicity, expansion, the glass transition and the configurational entropy.", "heat_capacity_j_per_g_k": {"100 K": 0.176, "150 K": 0.28, "200 K": 0.364, "250 K": 0.428, "300 K": 0.475, "400 K": 0.536, "500 K": 0.571, "600 K": 0.592}, "vibrational_entropy_at_300_k_j_per_k_and_mole_of_atoms": 17.8, "zero_point_energy_mev_per_atom": 73.3}, "vibrations": {"method": "Our sums over the same harmonic r²SCAN+rVV10 modes and Allen–Feldman diffusivities of our DFT code, with the cells pooled. A participation ratio is 1 where all atoms share a mode's energy equally.", "known_error": "They weren't checked against measurements. In four cells of various glasses, VASP's wavenumbers agreed within about 5 cm⁻¹ (root mean square). So small a cell describes the lowest band poorly, and overstates a localised mode's participation ratio.", "columns": ["per cent of the modes", "their mean diffusivity in mm²/s", "per cent of the conductivity at 300 K", "their mean participation ratio at Γ", "per cent of the infrared intensity at Γ, by the Born charges of every cell"], "by_wavenumber_per_cm": {"0 to 50": [1.2, 1.059, 4.4, 0.14, 0.1], "50 to 100": [5.3, 0.546, 10.2, 0.2, 0.9], "100 to 150": [7.5, 0.421, 10.9, 0.29, 1.7], "150 to 200": [8.0, 0.402, 10.7, 0.41, 2.9], "200 to 250": [8.6, 0.394, 11.0, 0.44, 5.0], "250 to 300": [8.3, 0.391, 10.0, 0.44, 8.7], "300 to 350": [7.9, 0.361, 8.3, 0.45, 8.6], "350 to 400": [7.6, 0.347, 7.3, 0.42, 11.4], "400 to 450": [7.6, 0.329, 6.3, 0.41, 11.9], "450 to 500": [7.2, 0.32, 5.4, 0.4, 10.4], "500 to 550": [6.5, 0.302, 4.2, 0.38, 10.5], "550 to 600": [5.5, 0.302, 3.2, 0.35, 8.0], "600 to 650": [4.7, 0.29, 2.4, 0.31, 6.3], "650 to 700": [3.1, 0.302, 1.5, 0.3, 3.9], "700 to 750": [2.8, 0.335, 1.3, 0.29, 2.3], "750 to 800": [2.8, 0.345, 1.2, 0.28, 2.0], "800 to 850": [2.6, 0.305, 0.9, 0.21, 2.6], "850 to 900": [1.6, 0.282, 0.5, 0.14, 1.4], "900 to 950": [0.8, 0.213, 0.2, 0.08, 0.9], "950 to 1000": [0.2, 0.309, 0.0, 0.04, 0.4]}}, "dielectric_response": {"method": "Perturbation theory in r²SCAN+rVV10 by our DFT code, on a shifted 2×2×2 mesh, with the ions' part from the harmonic modes at Γ. One soft mode can dominate that part in a cell, so these are medians over every cell.", "known_error": "These weren't themselves checked against measurements. In 356 oxide cells both constants were a median 2% above those of a method in VASP, whose static constant erred by about 25% against measured oxides. That one was 1.6 to 1.8 times too high for five of nine films with much La or Zr, and only 0.4 to 0.6 of the four highest measured constants, those of Nb₂O₅, SrTa₂O₆, LaLuO₃ and a bismuth borate.", "electronic_dielectric_constant": 5.22, "static_dielectric_constant": 28.0, "mean_born_charges_e": {"Hf": 5.39, "O": -2.59, "Ti": 5.09}}, "run_times": ["r²SCAN+rVV10 relaxation, perturbation theory with a field and Allen–Feldman sums in our DFT code, 6 runs (99 to 102 atoms): 396 to 915 s each on 16 vCPUs (AMD EPYC)."]}